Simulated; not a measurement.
{"material": "amorphous Ge₉Se₅₄Te₃₇", "family": "selector and phase-change alloys", "design": {"base": "Se", "second": "Te", "second_percent": 37, "third": "Ge", "third_percent": 9, "fourth": null, "fourth_percent": 0}, "nominal_atomic_percent": {"Ge": 9.0, "Se": 54.0, "Te": 37.0}, "method": "One cell of this glass, which learned potentials quenched from the melt and DFT then relaxed. One cell's values scatter about the glass's. The melts were cooled under a load, which was chosen to bring six trial glasses near their measured densities. So fast a quench leaves more disorder than a real glass has, and the composition may really crystallise or unmix. VASP then calculated the cells in r²SCAN+rVV10 at one k-point, without spin. A cell counts as relaxed if no force is over 0.15 eV/Å. A learned potential proposes how the ions follow a strain or a field, and directions in which it slides are pinned. That can leave one cell's modulus a fifth too high. The moduli are Voigt's averages, an upper bound. Neighbours are counted within 0.4 Å of the sum of their covalent radii but not across four-membered rings, and their means are over the atoms. The mean bond length averages each kind of bond's median. The formation energy is from the elements' crystals and molecules, whose runs had their own cutoff and k-meshes, with no correction. The electrons' responses are plain r²SCAN's. The spectrum is of independent electrons on a finer mesh, with the empty bands raised by HSE06's shift. Tauc's line is fitted where α is 100,000 to 400,000 per cm. The index is at 1550 nm, from that spectrum alone. The index leaves out the defects' absorption, below the Tauc gap or under 0.25 eV in r²SCAN. A nearly gapless cell's index can be a fifth from the others'.", "check_against_measurements": {"summary": "Against measurements on chalcogenide films and glasses, this method's mean error, and its root-mean-square error in a change, were: density 3% low and 4% (32 cases, and 1 with no value); Young's modulus 14% low and 20% (32 cases); index 7% high and 11% (18 cases); dielectric constant κ 4% high and 24% (8 cases, and 2 with no value); Tauc gap 22% low and 29% (27 cases). Over amorphous materials of all sorts, they were 1% high and 2% for 50 bond lengths, and 1% high and 13% for 53 coordination numbers. Between like materials the Tauc gap did no better than predicting no change. There were too few cases to judge dielectric constant κ. No formation energy or thermal conductivity was compared.", "properties": {"density": {"bar": "met", "least_change_taken_as_resolved": "10%"}, "Young's modulus": {"bar": "missed, with an error in a change of 20%, against a bar of 13% and 44% for predicting no change", "least_change_taken_as_resolved": "22%"}, "refractive index": {"bar": "missed, with an error in a change of 11%, against a bar of 3.5% and 22% for predicting no change", "least_change_taken_as_resolved": "13%"}, "mean bond length": {"bar": "missed, with an error in a change of 2.7% among films, against a bar of 2% and 22% for predicting no change", "least_change_taken_as_resolved": "4%"}, "mean coordination number": {"bar": "missed, with an error in a change of 13% (15% among films), against a bar of 10% and 69% for predicting no change", "least_change_taken_as_resolved": "17%"}}, "failed": {"Tauc gap, between like materials": "an error in a change of 29%, against a bar of 9% and 24% for predicting no change"}}, "atoms_in_the_cell": {"Ge": 9, "Se": 54, "Te": 37}, "density_g_per_cm3": 4.892, "youngs_modulus_gpa": 14.664, "mean_coordination": 2.32, "mean_bond_length_angstrom": 2.553, "formation_energy_ev_per_atom": 0.023, "static_dielectric_constant": 20.029, "refractive_index": 3.581, "tauc_gap_ev": 0.773, "bulk_modulus_gpa": 13.428, "shear_modulus_gpa": 5.563, "electronic_dielectric_constant": 11.502, "hse06_gap_between_levels_at_gamma_ev": 1.071, "failures": [], "structure_from_the_learned_potential": {"cubic_cell_side_angstrom": 14.814, "positions_angstrom": {"Ge": [[1.816, 0.132, 5.51], [3.776, 5.258, 10.13], [12.273, 11.509, 9.976], [9.427, 12.519, 7.927], [5.805, 0.755, 12.532], [9.457, 1.548, 12.551], [6.106, 2.259, 1.254], [1.342, 11.41, 5.043], [6.262, 5.295, 7.785]], "Se": [[10.667, 3.125, 9.105], [5.678, 6.123, 11.279], [11.159, 11.705, 14.026], [14.041, 2.611, 11.035], [5.012, 10.907, 8.744], [13.626, 12.716, 11.545], [7.576, 8.773, 12.619], [8.741, 14.752, 8.5], [7.732, 2.289, 6.413], [10.411, 7.953, 13.94], [14.314, 14.43, 5.438], [10.22, 10.919, 11.083], [13.38, 9.016, 5.589], [8.132, 6.297, 8.753], [1.898, 8.339, 13.708], [5.934, 10.246, 4.262], [2.255, 9.612, 6.286], [5.694, 1.342, 3.475], [6.014, 13.417, 11.41], [10.469, 3.693, 12.597], [10.877, 7.02, 10.42], [2.214, 4.839, 11.798], [13.762, 8.99, 12.566], [6.516, 13.999, 3.364], [4.668, 3.984, 0.675], [0.181, 2.283, 0.886], [2.499, 13.159, 10.755], [3.831, 1.865, 11.982], [5.671, 12.753, 7.485], [8.955, 11.692, 5.749], [2.612, 0.385, 7.738], [4.148, 8.16, 14.433], [5.269, 11.734, 13.699], [1.963, 2.137, 4.262], [11.736, 12.993, 8.181], [2.329, 1.287, 0.723], [2.975, 13.114, 4.532], [14.477, 12.32, 6.443], [9.65, 0.415, 14.663], [4.911, 7.287, 7.645], [2.472, 5.683, 2.718], [7.403, 2.271, 11.624], [2.796, 6.527, 8.336], [9.958, 12.459, 2.157], [5.09, 3.61, 9.031], [8.241, 3.315, 1.158], [10.724, 0.045, 11.267], [6.121, 0.211, 14.811], [9.743, 2.61, 5.226], [8.789, 10.633, 9.192], [6.496, 4.175, 5.651], [13.794, 9.869, 9.154], [0.466, 10.593, 2.997], [7.955, 9.23, 3.515]], "Te": [[13.647, 6.522, 0.924], [2.0, 10.709, 12.448], [7.78, 6.789, 4.501], [0.827, 4.899, 0.056], [12.735, 2.901, 13.535], [7.466, 11.898, 0.319], [11.554, 5.779, 4.204], [2.374, 0.031, 13.232], [12.511, 6.778, 12.988], [11.887, 14.383, 13.61], [12.798, 11.575, 2.894], [6.994, 5.506, 0.632], [4.12, 9.167, 2.858], [14.028, 5.038, 5.326], [0.588, 6.993, 3.938], [6.242, 14.705, 9.082], [13.151, 10.345, 0.001], [12.047, 8.527, 7.802], [14.743, 4.941, 10.481], [2.334, 3.934, 6.124], [12.013, 3.467, 1.632], [2.472, 10.954, 8.544], [11.599, 2.163, 7.001], [11.873, 1.055, 2.978], [5.119, 8.49, 12.047], [0.293, 13.946, 9.807], [11.915, 5.429, 8.774], [9.729, 6.324, 6.544], [13.69, 14.415, 1.498], [1.467, 12.156, 14.74], [9.104, 13.735, 4.141], [7.649, 9.128, 0.459], [1.255, 2.529, 8.28], [4.319, 6.664, 4.242], [9.828, 6.462, 1.118], [4.023, 12.083, 1.13], [11.741, 8.762, 3.688]]}}, "structure_relaxed_by_dft": {"cubic_cell_side_angstrom": 14.846, "positions_angstrom": {"Ge": [[1.923, 0.421, 5.635], [3.984, 5.704, 10.405], [12.381, 11.185, 9.571], [9.407, 12.582, 8.031], [5.873, 0.884, 12.602], [9.577, 1.286, 12.374], [6.182, 2.288, 1.273], [1.473, 11.722, 5.164], [6.266, 5.385, 7.928]], "Se": [[11.061, 2.778, 8.795], [5.994, 6.444, 11.438], [10.809, 11.429, 14.166], [0.134, 2.459, 11.052], [4.727, 10.934, 9.193], [13.548, 12.168, 11.45], [7.61, 9.485, 12.791], [8.685, 0.012, 8.393], [7.41, 2.302, 6.634], [10.025, 7.315, 13.152], [14.469, 14.766, 5.271], [10.512, 10.151, 10.644], [12.712, 9.192, 4.607], [8.338, 6.081, 8.728], [2.296, 8.646, 14.573], [6.13, 10.311, 4.371], [2.289, 9.91, 6.403], [5.951, 1.48, 3.558], [6.009, 13.484, 11.648], [10.795, 3.34, 12.405], [11.513, 6.962, 9.544], [2.475, 5.397, 12.155], [13.33, 8.919, 12.32], [6.602, 14.125, 3.731], [4.538, 3.919, 0.973], [0.203, 2.26, 1.149], [2.329, 13.253, 10.914], [3.918, 2.053, 12.139], [5.906, 12.454, 7.878], [8.846, 11.696, 5.895], [2.514, 0.661, 7.916], [4.648, 8.595, 0.268], [5.158, 11.871, 13.975], [2.514, 2.309, 4.291], [11.724, 12.935, 8.093], [2.34, 1.213, 0.934], [3.172, 13.404, 4.799], [14.553, 12.706, 6.406], [9.584, 0.161, 14.489], [5.126, 7.497, 7.681], [2.491, 6.001, 2.538], [7.552, 2.191, 11.514], [3.033, 7.032, 8.656], [9.839, 12.264, 2.285], [5.003, 3.874, 9.284], [8.142, 3.524, 0.883], [10.752, 14.504, 11.15], [6.238, 0.277, 0.023], [9.201, 2.444, 5.086], [8.581, 10.875, 9.429], [6.196, 4.177, 5.834], [13.806, 9.711, 8.404], [0.662, 11.022, 3.023], [8.176, 9.136, 3.698]], "Te": [[13.863, 6.525, 0.802], [2.046, 10.664, 12.901], [7.662, 6.718, 4.603], [0.881, 4.633, 0.142], [12.829, 2.433, 13.684], [7.22, 12.029, 0.824], [11.475, 5.596, 3.904], [2.45, 0.208, 13.363], [12.445, 6.543, 12.794], [11.783, 13.914, 13.588], [12.964, 11.457, 3.203], [6.62, 5.648, 0.768], [4.176, 9.337, 3.067], [14.503, 5.131, 5.234], [0.413, 7.208, 3.491], [6.269, 14.629, 9.283], [12.889, 10.09, 14.612], [11.809, 8.397, 7.319], [0.225, 4.992, 10.845], [2.275, 4.24, 5.937], [12.068, 3.379, 1.378], [2.303, 11.39, 8.65], [11.366, 1.892, 6.449], [11.49, 1.006, 2.806], [5.249, 8.697, 12.37], [0.023, 13.986, 10.21], [12.629, 4.826, 8.699], [9.686, 6.044, 6.375], [13.292, 14.205, 1.55], [1.314, 12.486, 14.792], [9.233, 13.684, 4.254], [7.858, 9.296, 0.599], [1.238, 2.822, 8.597], [3.992, 6.884, 4.463], [9.621, 6.396, 0.643], [3.885, 12.477, 1.25], [11.152, 8.054, 2.698]]}}, "run_times": ["melt and quench on a learned NEP in LAMMPS, and an anneal on PET-MAD-S 1.6, 6 runs (100 atoms): 1,211 to 1,573 s each on 4 vCPUs (AMD EPYC).", "r²SCAN+rVV10 relaxation in VASP, 6 runs (100 atoms): 981 to 2,690 s each on 16 vCPUs (AMD EPYC, Intel Xeon).", "r²SCAN response to a field in VASP, 2 runs (100 atoms): 2,216 to 6,080 s each on 16 vCPUs (AMD EPYC).", "r²SCAN+rVV10 force constants in VASP, 2 runs (100 atoms): 659 to 1,029 s each on 16 vCPUs (AMD EPYC).", "r²SCAN+rVV10 elastic constants in VASP, 6 runs (100 atoms): 1,220 to 2,190 s each on 16 vCPUs (AMD EPYC).", "HSE06 levels in VASP, 4 runs (100 atoms): 257 to 390 s each on 16 vCPUs (AMD EPYC).", "r²SCAN optical spectrum in VASP, 4 runs (100 atoms): 965 to 1,209 s each on 16 vCPUs (AMD EPYC).", "r²SCAN response to a field in VASP, with no result, 2 runs: 114 to 139 s each on 16 vCPUs (AMD EPYC)."]}